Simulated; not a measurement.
{"formula": "KH", "space_group": "Fm-3m", "property": "point defect", "of": {"defect": "Na on K's site"}, "method": {"name": "HSE06 supercell at one k-point, with the atoms held where r²SCAN left them after a search in PBEsol, and corrected for its size", "program": "VASP 6.6.1, with our DFT code for the band gap and the permittivities, and pydefect 0.10.1 for the correction", "known_error": "This sort of defect wasn't checked systematically, but donors' levels deeper than 0.1 eV were 0.3 eV from measured ones on average, and anion vacancies' 0.5 eV."}, "notes": ["An electron that might trap itself beside it wasn't sought. This Na has no valence electron left to give once the defect's charge is 0, so at +2 the further holes are on the host's atoms. Only the nearest neighbours are listed, so longer bonds may be left out.", "The remaining notes are on the crystal's structure and ground state.", "The gap in r²SCAN is typically 20 to 30% too narrow, by our tests."], "caution": "Some of these results are doubtful; see the notes after them.", "values": {"host_band_gap_eV": 4.5, "stable_charges": [2, 0], "transition_levels": [{"charges": "+2/0", "above_valence_band_eV": 1.64, "below_conduction_band_eV": 2.86}]}, "structure": {"cell": {"a": 5.658}, "sites": [["K", "4a", 0, 0, 0], ["H", "4b", 0.5, 0.5, 0.5]], "relaxed_in": "r²SCAN", "starting_structure": "a measured one from the Crystallography Open Database"}, "ground_state": {"method": "r²SCAN", "program": "our DFT code", "energy_above_hull_meV_per_atom": 0, "magnetic_order": "none"}, "repeats": [{"of": "the study of a defect in HSE06", "report": ["Our DFT code repeated one HSE06 run for each charge that counts, on the structure that was picked from VASP's runs, with its own PAW files. Counting from the valence-band top, it has (+2/0) at 1.66 eV (1.64 eV). VASP's values are in brackets. The gap, the step from the supercell's k-point to the true valence-band top and the permittivity weren't repeated. Our DFT code's orbitals weren't examined, so VASP's runs decide which states count.", "VASP finds no acceptor level, and the states that our DFT code repeated give none."], "run_times": {"this_calculation": ["Our DFT code, HSE06 single point, 4 runs (54 atoms, 1 k-point): from 29 s to 79 s (spin-polarised, charged cell) on 16 vCPUs (AMD EPYC), summing to 2.9 min.", "pydefect, finite-size charge corrections, 2 runs: 2 s each on 4 vCPUs (Intel Xeon).", "Our DFT code, r²SCAN single point with band energies (2 atoms, 7×7×7 k-mesh, bands at 26 k-points): 3 s on 4 vCPUs (Intel Xeon).", "Together these used 46 vCPU-minutes."]}}], "notes_on_the_results": {"notes": ["Charges from +2 to −2 were calculated, in a supercell of 54 atoms whose images lie 12.0 Å apart. There, at one mean-value k-point, away from Γ, VASP relaxed 17 defect structures with PBEsol, and then, with r²SCAN, the best at each charge that the defect held. A relaxation stops, often at its first step in the second functional, once it is predicted to gain under 4 meV more in the first or 8 meV in the second, and that gain is counted. One that runs out of steps may have up to 50 meV left. The size correction (after Kumagai and Oba) uses a static permittivity of 7.1.", "VASP then ran HSE06 on four of the defect's structures and on the perfect cell, with the atoms held. Those are the states that were stable in r²SCAN or might become so, and the hybrid hasn't tested any other charge. The valence-band top is the perfect cell's highest level, moved by r²SCAN's step from its k-point to the true top, and the gap of 4.5 eV is HSE06's by our DFT code.", "As the Fermi level rises through the gap, the defect's charge goes from +2 to 0. (+2/0) lies 1.64 eV above the valence-band top and 2.86 eV below the conduction-band bottom. It takes more than one electron at once (negative U), and there the charge +1 lies 0.56 eV higher. No negative state was found to be stable in the gap.", "Counting from the valence-band top, the study from r²SCAN's energies, in the same gap, has (+2/0) at 1.52 eV.", "At a charge of 0, it has 6 H at 2.68 Å, where K had 6 H at 2.83 Å. At a charge of +2, it has 6 H at 2.25 to 2.53 Å, where K had 6 H at 2.83 Å, and lies 0.7 Å off the site, and 2 H atoms have moved 1.6 to 1.7 Å towards the defect's site, and two H have formed a bond of 0.76 Å.", "HSE06 often makes so wide a gap too narrow, by a few tenths of an eV or, in the widest, by over 2 eV, so levels may lie further from one edge or both than is given, and one just inside the true gap may be missed.", "The remaining notes are on the crystal's structure and ground state.", "Learned potentials relaxed some other structures of this formula and put them higher, and DFT didn't calculate them, so one may still be lower."]}, "run_times": {"this_property": ["Our DFT code, r²SCAN single point, 2 runs (2 atoms): 2 s (9×9×9 k-mesh) and 4 s (6×6×6 k-mesh) on 4 vCPUs.", "Our DFT code, HSE06 single point with band energies (2 atoms, 5×5×5 k-mesh, bands at 1 k-point): 2 s on 16 vCPUs (Intel Xeon).", "Our DFT code, r²SCAN single point with band energies (2 atoms, 7×7×7 k-mesh, bands at 4 k-points): 6 s on 4 vCPUs (Intel Xeon).", "Our DFT code, r²SCAN DFPT Γ-point phonons, permittivity and Born charges with their ground state (2 atoms, 6×6×6 k-mesh, further k-points of its own for the field's response): 10 s on 4 vCPUs (Intel Xeon).", "pydefect, finite-size charge corrections, 29 runs: 2 to 4 s each on 4 vCPUs, summing to 71 s.", "Its runs, timed or not, include those on the perfect crystal, and the semilocal search for the defect's structures."]}}